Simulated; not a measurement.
{"formula": "Na3IrH6", "space_group": "Pnma", "property": "electric field gradients and quadrupole couplings", "method": {"name": "r²SCAN", "program": "dft", "known_error": "These runs use's own PAW data, which differ from the ground state's."}, "notes": ["The gradients are for atoms at rest. Vzz is the tensor's principal value of largest size. A coupling is the size of eQVzz/h, for the isotope's tabulated quadrupole moment Q (Stone, IAEA, INDC(NDS)-0833, 2021). A site's number counts its element's sites in the structure's order.", "Spin–orbit coupling is left out, which can move the gradients at and beside Ir. In our tests it moved some heavy elements' by next to nothing, and Bi's in Bi₂Se₃ by over half.", "Our tests had no ²H.", "The remaining notes are on the crystal's structure and ground state.", "The gap in r²SCAN is typically 20 to 30% too narrow, by our tests.", "With spin–orbit coupling a gap in r²SCAN is usually too narrow, so it needn't be nearer the real one than the gap without."], "values": {"sites": {"Na1": {"Vzz_1e21_V_per_m2": -1.42, "asymmetry": 0.79, "isotope": "23Na", "quadrupole_coupling_size_MHz": 3.57, "highest_NQR_line_MHz": 1.96}, "Na2": {"Vzz_1e21_V_per_m2": 1.95, "asymmetry": 0.06, "isotope": "23Na", "quadrupole_coupling_size_MHz": 4.9, "highest_NQR_line_MHz": 2.45}, "Na3": {"Vzz_1e21_V_per_m2": 0.62, "asymmetry": 0.1, "isotope": "23Na", "quadrupole_coupling_size_MHz": 1.55, "highest_NQR_line_MHz": 0.776}, "Ir": {"Vzz_1e21_V_per_m2": 3.78, "asymmetry": 0.49, "Vzz_axis": "at 81° to the line to its nearest atom, an H", "isotope": "191Ir", "quadrupole_coupling_size_MHz": 74.7, "highest_NQR_line_MHz": 38.8}, "H1": {"Vzz_1e21_V_per_m2": 1.29, "asymmetry": 0.17, "isotope": "2H", "quadrupole_coupling_size_MHz": 0.089, "highest_NQR_line_MHz": 0.071}, "H2": {"Vzz_1e21_V_per_m2": 1.39, "asymmetry": 0.02, "isotope": "2H", "quadrupole_coupling_size_MHz": 0.096, "highest_NQR_line_MHz": 0.072}, "H3": {"Vzz_1e21_V_per_m2": 1.17, "asymmetry": 0.04, "isotope": "2H", "quadrupole_coupling_size_MHz": 0.081, "highest_NQR_line_MHz": 0.061}, "H4": {"Vzz_1e21_V_per_m2": 1.26, "asymmetry": 0.05, "isotope": "2H", "quadrupole_coupling_size_MHz": 0.087, "highest_NQR_line_MHz": 0.066}}}, "structure": {"cell": {"a": 9.28, "b": 5.207, "c": 9.539}, "sites": [["Na", "4c", 0.0447, 0.25, 0.1279], ["Na", "4c", 0.2209, 0.25, 0.7489], ["Na", "4c", 0.3965, 0.25, 0.033], ["Ir", "4c", 0.2212, 0.25, 0.4004], ["H", "4c", 0.1245, 0.25, 0.5463], ["H", "4c", 0.3131, 0.25, 0.2504], ["H", "8d", 0.1084, 0.0293, 0.3373], ["H", "8d", 0.1693, 0.5219, 0.965]], "relaxed_in": "r²SCAN", "starting_structure": "a calculated one from the Materials Project"}, "ground_state": {"method": "r²SCAN", "program": "dft", "energy_above_hull_meV_per_atom": 0, "magnetic_order": "none"}, "notes_on_the_results": {"notes": ["By Löwdin's projections in the DFT code, Ir's d orbitals hold 8.17 electrons, and dxy + dx²−y² − (dxz + dyz)/2 − dz² is +0.02, with z along the axis of Vzz. These counts move charge from anions to cations, so they compare only between sites with like neighbours, and to about 0.03 electron. A positive imbalance makes Vzz more positive, but uneven p orbitals, which aren't counted, often outweigh it.", "The gradient at Ir is less sure than the known error says."]}, "run_times": {"this_property": ["r²SCAN single point with electric field gradients (40 atoms, 90 k-points): 25 s on 4 vCPUs (Intel Xeon).", "r²SCAN single point (40 atoms, 90 k-points): 12 s on 16 vCPUs (AMD EPYC).", "Together these used 4.9 vCPU-minutes."]}}